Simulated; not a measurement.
{"formula": "Ca2MgPN", "space_group": "P4/mmm", "property": "refractive index and optical absorption", "method": {"name": "r²SCAN by independent particles, moved to HSE06's gap, without excitons, local fields, phonons or spin–orbit coupling", "program": "dft"}, "notes": ["Optical spectrum by independent particles, in the DFT code with r²SCAN, without excitons, local fields, phonons or spin–orbit coupling. Every transition is moved up by 0.27 eV, which makes the least direct gap 0.33 eV, as in HSE06. That is also its band gap."], "caution": "Some of these results are doubtful; see the notes after them.", "structure": {"cell": {"a": 4.75, "c": 4.126}, "sites": [["Ca", "2e", 0, 0.5, 0.5], ["Mg", "1a", 0, 0, 0], ["P", "1c", 0.5, 0.5, 0], ["N", "1b", 0, 0, 0.5]], "relaxed_in": "r²SCAN", "starting_structure": "a calculated one from the Alexandria database"}, "values": {"refractive_index_at_589_nm": null, "onset_of_direct_absorption_at_1_per_μm_eV": null}, "ground_state": {"method": "r²SCAN", "program": "dft", "energy_above_hull_meV_per_atom": 62, "magnetic_order": "none"}, "notes_on_the_results": {"notes": ["The unshifted direct gap is under 0.15 eV. The dipoles grow as one over that gap, and a shift doesn't shrink them, so the absorption near the edge can be far too high. So none of the figures in these notes is given as a value.", "The transition across r²SCAN's least direct gap, at Γ, is weak: its Kane energy 2|p|²/m is 0.07 eV, as a mean over polarisations (0.00 across c and 0.20 along c). The first one at that point whose mean Kane energy is 1 eV or more lies 0.30 eV higher.", "Averaged over polarisations, absorption reaches 1 per μm (10⁴ cm⁻¹) at 0.65 eV, which is 0.32 eV above the band gap of 0.33 eV, and 10 per μm at 2.55 eV. At 589 nm (2.10 eV) it is 7.1 per μm. Direct absorption that is under 1 per μm, but can still matter in a thick piece, begins at the least direct gap of 0.33 eV.", "The polarisations' onsets lie close together: their spread, from where one reaches 1 per μm to where all do, is 0.07 eV.", "Up to 7 eV, the mean ε₂ has peaks of 14 at 4.0 eV and 10 at 5.6 eV.", "With the ions held, the mean permittivity is 8.82 in the static limit, for a long-wave index of 2.97 and a birefringence of 0.301. At 589 nm the mean refractive index is 2.96 (3.04 across c and 2.77 along c), with a birefringence of 0.269. That photon's energy lies above the direct gap, so the index there is the real part of a complex one, and can change fast with the wavelength. The mean index rises by 0.1606 from 656 to 486 nm, for an Abbe number of 12.2, which doesn't count, since the crystal absorbs at or near those wavelengths.", "Sunlight (AM1.5G) offers 68.3 mA/cm² above the band gap of 0.33 eV, of which a film 500 nm thick on a mirror, with no reflection at its front, absorbs 61.3. With only the radiative loss of a perfect absorber with that gap, the film's efficiency would be 5.7%.", "The shift exceeds the gap that it corrects, so the strength of the absorption near the edge is uncertain.", "The remaining notes are on the crystal's structure and ground state.", "In r²SCAN, a gap as narrow as this crystal's is often half the real one, or less."], "on_the_method": {"known_error": "Our tests don't cover a spectrum that fails its checks."}}, "run_times": {"this_property": ["HSE06 single point (5 atoms, 224 k-points): 13 s on 16 vCPUs (AMD EPYC).", "HSE06 single point with band energies, 2 runs (5 atoms, 224 k-points, bands at 5 k-points): 21 to 22 s each on 16 vCPUs (AMD EPYC).", "r²SCAN single point with independent-particle optics, 2 runs (5 atoms, 686 k-points): 10 s (1 k-point for the optics, 17 empty bands) and 74 s (30 empty bands) on 4 vCPUs (AMD EPYC).", "Together these used 21 vCPU-minutes."]}}